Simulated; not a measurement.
{"formula": "YMnIn5", "space_group": "P4/mmm", "property": "magnetocrystalline anisotropy and orbital moments", "method": {"name": "r²SCAN with spin–orbit coupling, in the projected form, by second variation, summed by tetrahedra", "program": "dft", "known_error": "On 20 ferromagnetic metals in our tests, given their measured structures and orders, it had the measured easy direction for 16 and the anisotropy constant within a factor of two for 10, but another order can reverse its sign. r²SCAN has no unique form for spins that can tilt. On 60 random magnets with small cells, in the DFT code but with smearing, older PAW data and coarser k-meshes, the spin–orbit part in its multicollinear form, which we trust less, differed from the projected form's by a median of 21%, and had the other sign for 6. In the projected form, second variation came within 10% of self-consistent runs for 56 of the 58 of those that had both."}, "notes": ["In the calculated order, spins are opposed in all of the Mn–Mn pairs at 4.70 Å and in none at 6.64 Å. The real crystal's pattern can be another.", "The anisotropy is for 0 K, and includes the dipolar energy. We haven't tested the orbital moments against measurements.", "The remaining notes are on the crystal's structure and ground state.", "r²SCAN can give a metal moments that are too large, or that the real one lacks, and can choose the wrong order."], "values": {"anisotropy_constant_MJ_per_m3": 0.054, "anisotropy_energy_meV_per_magnetic_atom": 0.056, "easy_axis": "c", "direction_is_clear_of_the_k_point_error": false, "orbital_moments_μB": {"spins along c": {"Y": -0.004, "Mn": -0.003}, "spins along a": {"Y": -0.011, "Mn": 0.011}}}, "structure": {"cell": {"a": 4.696, "c": 7.52}, "sites": [["Y", "1a", 0, 0, 0], ["Mn", "1b", 0, 0, 0.5], ["In", "1c", 0.5, 0.5, 0], ["In", "4i", 0, 0.5, 0.299]], "relaxed_in": "r²SCAN", "starting_structure": "a calculated one from the Alexandria database"}, "ground_state": {"method": "r²SCAN", "program": "dft", "energy_above_hull_meV_per_atom": 0, "magnetic_order": "antiferromagnetic"}, "notes_on_the_results": {"notes": ["Spin–orbit coupling is added to the collinear state by second variation. In r²SCAN the spin moments within atomic spheres are Y ±0.13, Mn ±3.65 μB.", "The easy axis comes out as c. Spins at right angles to it, along a, cost 0.056 meV per magnetic atom more, so K = 0.054 MJ/m³, to within about 0.032 from the k-points and how they are summed. K is too near its error, so which direction is easier isn't settled.", "In meV per magnetic atom, the energy along a less that along c is made of +0.0194 from spin–orbit coupling in second variation with smearing, +0.0196 from removing the smearing and +0.0173 from the dipolar fields between the atoms (without a sample's shape). Half the change in each element's spin–orbit energy is Y −0.0038, Mn +0.0215, In −0.0041. That splits what two elements cause together equally between them, and would add up to the first part if second order were exact. The shares leave out what removing the smearing adds, so they are at best a rough guide to which element causes the anisotropy.", "Orbital moments are means over a site's atoms, projected on orthogonalised (Löwdin) atomic orbitals, in second variation, and positive where parallel to the atom's spin.", "The dipolar part is summed over the spin density of the run without spin–orbit coupling. It leaves out each atom's field on itself, taking an atom to be all the points that lie nearest to it. With touching spheres as the atoms, it would be +0.0181 meV per magnetic atom, in place of +0.0173.", "In its projected form, r²SCAN sees the spin density only along the direction that is being tested, so a tilt of the spins away from that direction has no exchange field.", "The finest k-mesh has 864 points. The directions' energies are summed on it by tetrahedra, which have no smearing but converge more slowly with the k-mesh. The density, the spin and orbital moments and the elements' shares have a Gaussian smearing of 0.1 eV. The PAW data and the cutoff, of 528 eV, are the defaults of the DFT code."]}, "run_times": {"this_property": ["r²SCAN single point (14 atoms, 108 k-points, spin-polarised): 33 s on 4 vCPUs (Intel Xeon).", "NumPy and SciPy, dipolar sum over the spin density: 13 s on 4 vCPUs (Intel Xeon).", "r²SCAN single point with force-theorem magnetic anisotropy, continued from the converged state (14 atoms, 108 k-points, 864-point k-mesh for the non-self-consistent bands, spin-polarised): 4.0 min on 4 vCPUs (Intel Xeon).", "Together these used 19 vCPU-minutes."]}}